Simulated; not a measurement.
{"formula": "La2Ti3O9", "space_group": "P-1", "property": "band gap", "method": {"name": "HSE06, without phonons or spin–orbit coupling, but for the values that name the coupling", "program": "dft"}, "notes": ["Coordinates of k are in the reciprocal axes of the conventional cell."], "caution": "The crystal's structure or ground state is in some doubt; see the notes after the results.", "values": {"band_gap_eV": 4.24, "gap_type": "indirect, but nearly direct", "valence_top_at": "zone-boundary point k = (0, 0, 0.5)", "conduction_bottom_at": "zone-boundary point k = (0, 0.5, −0.5)", "least_direct_gap_eV": 4.25, "least_direct_gap_at": "zone-boundary point k = (0, 0.5, −0.5)", "band_gap_with_spin_orbit_eV": 4.24}, "structure": {"cell": {"a": 5.839, "b": 7.977, "c": 8.857, "alpha": 108.43, "beta": 107.51, "gamma": 90.93}, "sites": [["La", "2i", 0.1205, 0.1925, 0.2148], ["La", "2i", 0.1936, 0.8172, 0.4193], ["Ti", "2i", 0.2378, 0.5217, 0.0058], ["Ti", "2i", 0.3432, 0.4946, 0.6567], ["Ti", "2i", 0.4239, 0.078, 0.8504], ["O", "2i", -0.0051, 0.3297, 0.9444], ["O", "2i", 0.119, 0.0054, 0.6908], ["O", "2i", 0.1448, 0.3072, 0.4989], ["O", "2i", 0.1576, 0.5658, 0.7954], ["O", "2i", 0.2861, 0.996, 0.0019], ["O", "2i", 0.3454, 0.5406, 0.2394], ["O", "2i", 0.4218, 0.9757, 0.3115], ["O", "2i", 0.4223, 0.6769, 0.6015], ["O", "2i", 0.4448, 0.3242, 0.9322]], "relaxed_in": "r²SCAN", "starting_structure": "a calculated one from the Alexandria database"}, "ground_state": {"method": "r²SCAN", "program": "dft", "energy_above_hull_meV_per_atom": 46, "band_gap_eV": 3.07, "magnetic_order": "none"}, "notes_on_the_results": {"notes": ["Spin–orbit coupling doesn't change the gap in r²SCAN on this structure, and so is taken not to change HSE06's.", "The remaining notes are on the crystal's structure and ground state.", "Another structure of this formula, one from the Materials Project in space group C2, lies 16 meV per atom below the crystal."], "on_the_method": {"known_error": "In our tests on 35 oxides of early transition metals to which it gave over 4 eV, HSE06's gap was always wider than the measured one, mostly an edge of absorption, by 1.0 eV on average."}}, "run_times": {"this_property": ["HSE06 single point with band energies (28 atoms, 16 k-points, bands at 5 k-points): 43 s on 16 vCPUs (AMD EPYC).", "r²SCAN+SOC single point with band energies (28 atoms, 36 k-points, with a search for the band edges over many further k-points): 36 s on 16 vCPUs (AMD EPYC).", "Together these used 21 vCPU-minutes.", "Of these, the runs added for a study of the band edges with spin–orbit coupling (methods run: r²SCAN+SOC) used 9.6 vCPU-minutes.", "A calculation may also rest on runs that weren't added for it."]}}